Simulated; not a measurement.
{"formula": "Na6Ge2Se7", "space_group": "C2/c", "property": "orbital make-up of the electronic states", "method": {"name": "r²SCAN+rVV10, with Löwdin's projections of the states", "program": "our DFT code", "known_error": "In our tests on 61 crystals, our DFT code and VASP agreed within 0.05 eV on a centre and 1 point on a share nine times in ten, but another choice of orbitals often changes a share by 10 to 60% of itself, and typically moves a centre by 0.1 eV, or by 0.3 for an early metal's d and 0.7 for a metal's p."}, "notes": ["Our DFT code projects the states on free atoms' orbitals, made orthogonal by Löwdin's method, and our own script averages over energy, so counts and shares are approximate.", "A shell's centre is the mean energy of the middle 80% of its filled states, over all its element's atoms, and its marks are the means around their 10% and 90% points. Its count includes its share of the bonds, so a formally empty shell has one too.", "Energies are from the valence-band top, and states are counted down to −17 eV. A shell may have gaps between its marks, so its centre is a mean and needn't be a level. Weight in a distant band can pull a mark far out, and the centre too.", "The shares of the highest filled and the lowest empty state are means over any states that are degenerate with them. Those within 0.3 eV can differ, since a flatter band nearby can outweigh that state.", "The rest of the states lies in shells that aren't named, such as most elements' outer s, or in no orbital, as between the atoms. At the lowest empty state it is so large that the named shells are a poor description. Most metals' empty p shells aren't projected on, so their neighbours' counts and shares take in part of that weight.", "These states are calculated without spin–orbit coupling, which would split Se 4p.", "The remaining notes are on the crystal's structure and ground state.", "The gap in r²SCAN+rVV10 is typically 20 to 30% too narrow, by our tests."], "values": {"filled_shells": {"Ge 4s": {"electrons_per_atom": 1.3, "centre_eV": -9.1, "lower_mark_eV": -13.5, "upper_mark_eV": -6.5}, "Ge 4p": {"electrons_per_atom": 2.3, "centre_eV": null, "lower_mark_eV": null, "upper_mark_eV": -2.3}, "Se 4p": {"electrons_per_atom": 4.8, "centre_eV": -1.45, "lower_mark_eV": -4.0, "upper_mark_eV": -0.3}}, "shares_within_0.3_eV_of_the_valence_band_top_percent": {"Se 4p": 98, "the rest": 2}, "shares_within_0.3_eV_of_the_conduction_band_bottom_percent": {"Se 4p": 47, "Ge 4s": 25, "Ge 4p": 1, "the rest": 27}, "shares_of_the_highest_filled_state_percent": {"Se 4p": 98, "the rest": 2}, "shares_of_the_lowest_empty_state_percent": {"Se 4p": 36, "Ge 4s": 20, "Ge 4p": 1, "the rest": 43}}, "structure": {"cell": {"a": 9.359, "b": 10.889, "c": 15.703, "beta": 104.58}, "sites": [["Na", "4a", 0, 0, 0], ["Na", "4e", 0, 0.0804, 0.25], ["Na", "8f", 0.1198, 0.3551, 0.575], ["Na", "8f", 0.2256, 0.2218, 0.86], ["Ge", "8f", 0.158, 0.4175, 0.3625], ["Se", "4e", 0, 0.5404, 0.25], ["Se", "8f", 0.0493, 0.238, 0.397], ["Se", "8f", 0.1237, 0.127, 0.6789], ["Se", "8f", 0.196, 0.4328, 0.9744]], "relaxed_in": "r²SCAN+rVV10", "starting_structure": "a measured one from the Crystallography Open Database"}, "ground_state": {"method": "r²SCAN+rVV10", "program": "our DFT code", "energy_above_hull_meV_per_atom": 0, "magnetic_order": "none"}, "notes_on_the_results": {"notes": ["Part of Ge 4p lies far down, among the s bands, which pull its lower mark down to −11.9 eV, and can pull its centre too, which comes out at −5.10 eV, so neither is given as a value."]}, "run_times": {"this_property": ["Our DFT code, r²SCAN+rVV10 single point with density of states (30 atoms, 48 k-points, 256-point k-mesh for the density of states): 1.7 min on 16 vCPUs (AMD EPYC)."]}}